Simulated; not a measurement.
{"formula": "CsK2CeF6", "space_group": "R3", "property": "electric field gradients and quadrupole couplings", "method": {"name": "r²SCAN+U (U = 1 eV on Ce)", "program": "dft", "known_error": "In our tests on 74 crystals, none a known magnet or with a U, 83 quadrupole couplings lay typically 10% from the measured ones, but small ones can be far off, and in four salts with nearly degenerate d orbitals Fe's Mössbauer splittings were mostly 1.6 to 3 times too large."}, "notes": ["The gradients are for atoms at rest. Vzz is the tensor's principal value of largest size. A coupling is the size of eQVzz/h, for the isotope's tabulated quadrupole moment Q (Stone, IAEA, INDC(NDS)-0833, 2021). A site's number counts its element's sites in the structure's order.", "Spin–orbit coupling is left out, which can move the gradients at and beside Ce. In our tests it moved some heavy elements' by next to nothing, and Bi's in Bi₂Se₃ by over half.", "The gradients are those of the magnetic state, whose order, uneven filling of the orbitals or slight distortion can give a site a gradient or an asymmetry that the structure's symmetry forbids. Where it makes a site's atoms differ, the largest is given. An NQR line leaves out the hyperfine field of that order, which would split it.", "The remaining notes are on the crystal's structure and ground state.", "In our tests on UO₂, CeO₂ and CeF₃, the gap in r²SCAN+U was about 1 to 3 eV too narrow (against the measured gaps in Chen and Kaltsoyannis, J. Phys. Chem. C 126, 11426, 2022; Lukens et al., Chemical Science, 2023; and Itoh et al., Journal of Luminescence, 2009).", "r²SCAN+U can choose the wrong magnetic order, or give one to a crystal that really has none."], "caution": "Some of these results are doubtful; see the notes after them.", "structure": {"cell": {"a": 6.697, "c": 17.315}, "sites": [["Cs", "3a", 0, 0, 0], ["K", "3a", 0, 0, 0.2175], ["K", "3a", 0, 0, 0.7292], ["Ce", "3a", 0, 0, 0.5177], ["F", "9b", 0.0347, 0.6877, 0.1252], ["F", "9b", 0.0979, 0.3948, 0.2738]], "relaxed_in": "r²SCAN+U (U = 1 eV on Ce)", "starting_structure": "a calculated one from the Alexandria database"}, "values": {"sites": {"Cs": {"Vzz_1e21_V_per_m2": 5.75, "asymmetry": 0.0, "isotope": "133Cs", "quadrupole_coupling_size_MHz": 0.477, "highest_NQR_line_MHz": 0.102}, "K1": {"Vzz_1e21_V_per_m2": 2.04, "asymmetry": 0.0, "Vzz_axis": "along c", "isotope": "39K", "quadrupole_coupling_size_MHz": 2.97, "highest_NQR_line_MHz": 1.49}, "K2": {"Vzz_1e21_V_per_m2": -0.127, "asymmetry": 0.0, "Vzz_axis": "along c", "isotope": "39K", "quadrupole_coupling_size_MHz": 0.185, "highest_NQR_line_MHz": 0.093}, "Ce": {"Vzz_1e21_V_per_m2": null}, "F1": {"Vzz_1e21_V_per_m2": -0.58, "asymmetry": 0.61}, "F2": {"Vzz_1e21_V_per_m2": 0.93, "asymmetry": 0.82}}}, "ground_state": {"method": "r²SCAN+U", "program": "dft", "energy_above_hull_meV_per_atom": 46, "magnetic_order": "ferromagnetic", "kind_of_order_is_decided_in_this_method": false}, "notes_on_the_results": {"notes": ["In 10²¹ V/m², Vzz comes out as +3.66 (asymmetry 0.00) at Ce. That isn't given as a value, since the f shell may be partly filled, and this calculation can't be relied on for which of its orbitals are filled.", "Where the asymmetry is near 1, Vzz's sign and axis say little.", "The remaining notes are on the crystal's structure and ground state.", "The magnetic order is undecided, since the lowest states are too close to rank with confidence.", "The electrons with a U may settle in several states, and this is the lowest that a search found in this cell."]}, "run_times": {"this_property": ["r²SCAN+U single point with electric field gradients (10 atoms, 6×6×6 k-mesh, spin-polarised): 14 s on 16 vCPUs (AMD EPYC)."]}}